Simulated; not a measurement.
{"formula": "PbS2", "space_group": "Pnnm", "property": "refractive index and optical absorption", "method": {"name": "r²SCAN+rVV10 by independent particles, moved to HSE06's gap, without excitons, local fields, phonons or spin–orbit coupling", "program": "dft", "known_error": "In our tests on 54 crystals with direct gaps over 1.2 eV, it missed the refractive index measured below the gap by 3% on average, while Abbe numbers were about a quarter too high, and absorption near the edge was often only half the measured."}, "notes": ["Local fields, which are strong in a molecule or a molecular ion, would lower the index most along its bonds, and can halve the birefringence. If p, d or f levels of Pb form a band edge, spin–orbit coupling mixes them, which can shrink the spread between polarisations.", "The onsets share the error of HSE06's gap. In our tests on 56 compounds of Tl, Pb or Bi, HSE06 without spin–orbit coupling missed the measured gap by 0.5 eV on average, and was usually too wide.", "Coordinates of k are in the reciprocal axes of the conventional cell.", "The remaining notes are on the crystal's structure and ground state.", "With spin–orbit coupling a gap in r²SCAN+rVV10 is usually too narrow, so it needn't be nearer the real one than the gap without."], "caution": "Some of these results are doubtful; see the notes after them.", "structure": {"cell": {"a": 5.369, "b": 7.07, "c": 4.348}, "sites": [["Pb", "2a", 0, 0, 0], ["S", "4g", 0.1446, 0.4023, 0]], "relaxed_in": "r²SCAN+rVV10", "starting_structure": "a calculated one from the Open Quantum Materials Database"}, "values": {"refractive_index_at_long_wavelengths": 2.95, "electronic_permittivity": 8.69, "refractive_index_at_589_nm": 2.92, "refractive_index_at_589_nm_by_polarisation": {"along a": 3.28, "along b": 2.82, "along c": 3.05}, "birefringence_at_long_wavelengths": 0.582, "birefringence_at_589_nm": 0.466, "abbe_number": null, "onset_of_direct_absorption_at_1_per_μm_eV": 1.62, "onset_above_band_gap_eV": 0.58, "onset_of_direct_absorption_at_10_per_μm_eV": 1.71, "direct_absorption_at_589_nm_per_μm": 20, "efficiency_of_an_ideal_solar_cell_0.5_μm_thick_by_direct_absorption_percent": 16.7}, "ground_state": {"method": "r²SCAN+rVV10", "program": "dft", "energy_above_hull_meV_per_atom": 109, "magnetic_order": "none"}, "notes_on_the_results": {"notes": ["Every transition is moved up by 0.50 eV, which makes the least direct gap 1.62 eV, as in HSE06. The band gap in HSE06 is 1.04 eV, and without phonons nothing is absorbed between the two.", "The transition across r²SCAN+rVV10's least direct gap, at a point near k = (0.33, 0, 0.29), is allowed: its Kane energy 2|p|²/m is 1.74 eV, as a mean over polarisations (0.00 along a, 5.2 along b and 0.00 along c).", "Some polarisation reaches 1 per μm at 1.62 eV, and at 1.78 eV all of them do, a spread of 0.16 eV. By axis, it is first reached at 1.66 eV along a, 1.62 eV along b and 1.78 eV along c.", "Up to 9 eV, the mean ε₂, smoothed, has peaks of 6.8 at 1.9 eV, 6.3 at 3.4 eV, 10 at 4.5 eV and 11 at 5.3 eV.", "Light of 589 nm lies above the direct gap, so the index there is the real part of a complex one, which we haven't tested and which can change fast with the wavelength. The mean index doesn't rise from 656 nm to 486, where it is 3.58 and 2.87, so it has no Abbe number.", "Sunlight (AM1.5G) offers 46.1 mA/cm² above the band gap of 1.04 eV, of which a film 500 nm thick on a mirror, with no reflection at its front, absorbs 24.7 by direct transitions. With only the radiative loss of a perfect absorber with that gap, a film's efficiency would be 16.7%. With so indirect a gap a real film also absorbs with a phonon's help, as silicon does, and could be far more efficient.", "Spin–orbit coupling, which is left out, narrows the least direct gap by 0.40 eV, and may move the onsets by as much. A solar cell's efficiency could be far from this one.", "The remaining notes are on the crystal's structure and ground state.", "Another structure of this formula, one from the Materials Project in space group I4/mcm, lies 82 meV per atom below the crystal.", "Spin–orbit coupling narrows the gap in r²SCAN+rVV10 little, if at all. In our tests on such compounds of Pb, Bi or Po, that gap was typically 20 to 30% narrower than HSE06's, which may itself be too wide."]}, "run_times": {"this_property": ["HSE06 single point with band energies (6 atoms, 108 k-points, bands at 8 k-points): 17 s on 16 vCPUs (AMD EPYC).", "r²SCAN+rVV10 single point with independent-particle optics, 2 runs (6 atoms, 200 k-points): 9 s (1 k-point for the optics, 10 empty bands) and 2.3 min (31 empty bands) on 4 vCPUs (AMD EPYC).", "Together these used 14 vCPU-minutes."]}}